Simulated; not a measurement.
{"formula": "Mg2In3CrS8", "space_group": "R-3m", "property": "Bader charges", "method": {"name": "r²SCAN, with Bader's analysis of the density", "program": "our DFT code", "known_error": "In our tests on over 100 crystals, our DFT code's and VASP's mean charges of an element differed by 0.01 e in the median, and by about 0.3 e at most, in perchlorates, where our DFT code's match a calculation with all the electrons."}, "notes": ["A Bader charge is not an oxidation state: in a salt it's usually smaller, and in an alloy it also counts how the atoms share the space.", "Our own script averages the atoms' charges, and gives any maximum of the density on a bond between two like atoms of a non-metal or metalloid to those atoms.", "The remaining notes are on the crystal's structure and ground state.", "r²SCAN can choose the wrong magnetic order, or give one to a crystal that really has none."], "caution": "The crystal's structure or ground state is in some doubt; see the notes after the results.", "structure": {"cell": {"a": 7.549, "c": 18.365}, "sites": [["Mg", "6c", 0, 0, 0.3749], ["In", "9d", 0.5, 0, 0.5], ["Cr", "3a", 0, 0, 0], ["S", "6c", 0, 0, 0.2427], ["S", "18h", 0.1518, 0.8482, 0.08]], "relaxed_in": "r²SCAN", "starting_structure": "a calculated one from the Materials Project"}, "values": {"mean_charges_e": {"Mg": 1.68, "In": 1.47, "Cr": 1.46, "S": -1.16}, "mean_basin_volumes_Å3": {"Mg": 6.7, "In": 14.8, "Cr": 10.2, "S": 29.3}}, "ground_state": {"method": "r²SCAN", "program": "our DFT code", "energy_above_hull_meV_per_atom": 18, "magnetic_order": "antiferromagnetic"}, "notes_on_the_results": {"notes": ["The remaining notes are on the crystal's structure and ground state.", "Without a U, the gap in r²SCAN of a compound with moments on an open d shell can be several times too narrow."]}, "run_times": {"this_property": ["Our DFT code, r²SCAN single point with Bader charges (28 atoms, 64 k-points, spin-polarised): 23 s on 16 vCPUs (AMD EPYC)."]}}